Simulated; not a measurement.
{"formula": "La4InSbN", "space_group": "Cmcm", "property": "Mössbauer parameters", "of": {"nucleus": "121Sb"}, "method": {"name": "r²SCAN+rVV10", "program": "dft", "known_error": "In our tests its isomer shifts missed 16 measured ones by 0.5 mm/s on average, and its quadrupole couplings missed 83 measured ones of various elements, three of them Sb's, by 10% in the median."}, "notes": ["The parameters are for atoms at rest. Velocities are for the γ ray of 37.13 keV. The coupling is eQVzz, for the ground level's tabulated quadrupole moment Q of −543 mb (Stone, IAEA, INDC(NDS)-0833, 2021).", "The hyperfine field rests on the calculated magnetic order, leaves out its orbital and dipolar parts, and isn't given as a value. At Sb in Pd₂MnSb it was 15% too large (Phys. Rev. C 13, OSTI 7362589).", "The isomer shift is against InSb, from the density at the nucleus by a straight line that is fitted to the measured shifts of 16 sites. In our tests that line put InSb itself at +0.47 mm/s, and not at zero. How well it ranks similar crystals hasn't been tested.", "Spin–orbit coupling is left out, which can move the gradients at and beside In and Sb. In our tests it moved some heavy elements' by next to nothing, and Bi's in Bi₂Se₃ by over half.", "The gradients are those of the magnetic state, whose order, uneven filling of the orbitals or slight distortion can give a site a gradient or an asymmetry that the structure's symmetry forbids."], "caution": "The crystal's structure or ground state is in some doubt; see the notes after the results.", "values": {"sites": {"Sb": {"isomer_shift_mm_per_s": 1.42, "quadrupole_coupling_mm_per_s": 3.21, "Vzz_1e21_V_per_m2": -7.31, "asymmetry": 0.46, "Vzz_axis": "along b (towards a neighbouring La)", "contact_hyperfine_field_T": null}}}, "structure": {"cell": {"a": 7.006, "b": 16.925, "c": 7.023}, "sites": [["La", "4c", 0, 0.0835, 0.25], ["La", "4c", 0, 0.4159, 0.25], ["La", "8d", 0.25, 0.25, 0], ["In", "4c", 0, 0.611, 0.25], ["Sb", "4c", 0, 0.8899, 0.25], ["N", "4c", 0, 0.2644, 0.25]], "relaxed_in": "r²SCAN+rVV10", "starting_structure": "a calculated one from the Alexandria database"}, "ground_state": {"method": "r²SCAN+rVV10", "program": "dft", "energy_above_hull_meV_per_atom": 106, "magnetic_order": "ferromagnetic", "kind_of_order_is_decided_in_this_method": false}, "notes_on_the_results": {"notes": ["At Sb the calculation gives a contact hyperfine field of −3.1 T, counted as positive along the crystal's net spin moment.", "By Löwdin's projections, Sb's valence shell holds 1.54 s and 3.86 p electrons, of which the p orbital along the axis of Vzz holds 1.31 electrons, and the two across it 1.27 each on average. These counts move charge from anions to cations, so they compare only between sites with like neighbours, and to about 0.03 electron. In our tests an imbalance of under 0.2 electron followed the gradient poorly. In a few test crystals an s electron was worth about −19 mm/s of shift, and a p electron +1.", "The remaining notes are on the crystal's structure and ground state.", "The magnetic order is undecided, since a rougher run with opposed spins, which are slight within the atomic spheres, ended near or below parallel spins and wasn't followed up. DFT often gives a metal weak moments that the real one lacks, so this one's may not be real."]}, "run_times": {"this_property": ["r²SCAN+rVV10 single point with electric field gradients, 2 runs (14 atoms, spin-polarised): 44 s (200 k-points) and 95 s (480 k-points) on 16 vCPUs.", "r²SCAN+rVV10 single point (14 atoms, 200 k-points, spin-polarised): 40 s on 16 vCPUs (AMD EPYC).", "Together these used 48 vCPU-minutes."]}}